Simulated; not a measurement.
{"formula": "MgCd2S3", "space_group": "Imm2", "property": "doping limits", "method": {"name": "r²SCAN supercells of the charged native defects, at one k-point, corrected for their size, and set against HSE06's band edges", "program": "VASP 6.6.1, with our DFT code for the band edges and the permittivity, and pydefect 0.10.1 for the correction", "known_error": "Where two crystals' limits differed by 0.75 eV or more, the one with the lower value had reached the higher measured carrier density in 26 of 26 p-type pairs, mostly against three oxides, and 36 of 47 n-type ones, and in wide gaps the limits can be too hopeful by 0.7 eV or more."}, "notes": ["The limits are from vacancies of Mg, Cd and S; interstitial Mg, Cd and S; the antisites S on Mg, S on Cd, Mg on S and Cd on S. Net charges are in brackets, with any spin. With its electrons paired, each is taken at its usual charges, or, if it has none, at growing charges of both signs, up to one that is too great for it, and beyond 4 only as far as its ions' full charges lead. Unpaired electrons are tried where one of those states has a level for them. A listed state needn't be the defect's stable one anywhere in the gap, and at a high charge may include carriers that the host traps beside it. The supercell has 48 atoms, and its images lie 10.1 Å apart. There, at one mean-value k-point, away from Γ, VASP relaxed 78 defect structures with PBEsol, and then, with r²SCAN, each defect's best at each charge that it held. A relaxation stops, often at its first step in the second functional, once it is predicted to gain under 4 meV more in the first or 8 meV in the second, and that gain is counted. One that runs out of steps may have up to 50 meV left. The size correction (after Kumagai and Oba) uses a static permittivity of 7.9 to 8.0 by axis.", "A limit is the Fermi level at which the first of these native defects costs nothing, and says nothing of whether a dopant dissolves or is shallow.", "The remaining notes are on the crystal's structure and ground state.", "The gap in r²SCAN is typically 20 to 30% too narrow, by our tests."], "caution": "Some of these results are doubtful; see the notes after them.", "structure": {"cell": {"a": 4.107, "b": 12.308, "c": 5.796}, "sites": [["Mg", "2a", 0, 0, 0], ["Cd", "4d", 0, 0.3347, 0.0031], ["S", "2b", 0, 0.5, 0.2676], ["S", "4d", 0, 0.162, 0.2444]], "relaxed_in": "r²SCAN", "starting_structure": "a calculated one from the Alexandria database"}, "values": {"host_band_gap_eV": 2.78, "p_type_limit_above_valence_band_eV": 0.2, "n_type_limit_below_conduction_band_eV": -0.61, "growth_for_these_limits": "the best for each doping"}, "ground_state": {"method": "r²SCAN", "program": "our DFT code", "energy_above_hull_meV_per_atom": 12, "magnetic_order": "none"}, "notes_on_the_results": {"notes": ["Aligned by the mean electrostatic potential, HSE06's valence-band top lies 0.40 eV below r²SCAN's, and its conduction-band bottom 0.14 eV above r²SCAN's, whose gap is 2.24 eV with the supercell's settings. The chemical potentials are bounded by the crystal's competing phases, calculated in our DFT code with r²SCAN at 0 K. Any lower form of its own formula is ignored. These energies put the crystal 12 meV per atom above its competing phases of other formulas, which is within the functional's error, so it is taken as level with them, which narrows the chemical potentials' range or fixes them.", "p-type limit: 0.20 eV, counted from the valence-band top into the gap. With the Fermi level there, interstitial Mg (2+) costs nothing. This is with chemical potentials, counted from the elements at 0 K, of −3.35 eV for Mg, −1.62 eV for Cd and 0.00 eV for S, in equilibrium with elemental S, solid CdS from the Materials Project and solid MgS from the Materials Project.", "In that growth, with the Fermi level at the valence-band top, the formation energies, in the order in which the donors would pin it, are −0.40 eV for interstitial Mg (2+), −0.03 eV for interstitial Cd (2+), 0.31 eV for the S vacancy (2+), 0.96 eV for S on Mg (3+, spin 1/2), 0.65 eV for S on Mg (2+), 1.78 eV for Mg on S (4+), 1.40 eV for S on Cd (3+, spin 1/2), 2.00 eV for S on Mg (4+), 1.13 eV for S on Cd (2+), 2.38 eV for Cd on S (4+), 2.49 eV for S on Cd (4+), 2.26 eV for Cd on S (3+, spin 1/2), 2.89 eV for Mg on S (3+, spin 1/2), 1.15 eV for S on Mg (+, spin 1/2), 2.30 eV for Cd on S (2+), 1.51 eV for S on Cd (+, spin 1/2), 3.22 eV for Mg on S (2+), 2.22 eV for the S vacancy (+, spin 1/2), 2.38 eV for interstitial Cd (+, spin 1/2), 2.47 eV for interstitial Mg (+, spin 1/2), 4.21 eV for Cd on S (+, spin 1/2) and 5.14 eV for Mg on S (+, spin 1/2). Where a defect costs more at a greater charge, by these energies it never takes that charge with the Fermi level in the gap. Interstitial Mg (2+) has 4 S at 2.41 Å.", "n-type limit: −0.61 eV, counted from the conduction-band bottom into the gap, and so inside the band. Only with the Fermi level there would the Mg vacancy (2−) cost nothing. This is with chemical potentials, counted from the elements at 0 K, of −1.73 eV for Mg, 0.00 eV for Cd and −1.62 eV for S, in equilibrium with elemental Cd, solid CdS from the Materials Project and solid MgS from the Materials Project.", "In that growth, with the Fermi level at the conduction-band bottom, the formation energies, in the order in which the acceptors would pin it, are 1.23 eV for the Mg vacancy (2−), 1.33 eV for the Cd vacancy (2−), 2.40 eV for the S vacancy (2−), 6.26 eV for Cd on S (4−), 5.13 eV for Cd on S (3−, spin 1/2), 3.53 eV for interstitial S (2−), 1.88 eV for the S vacancy (−, spin 1/2), 7.89 eV for Mg on S (4−), 4.00 eV for Cd on S (2−), 4.11 eV for S on Mg (2−), 6.62 eV for Mg on S (3−, spin 1/2), 4.95 eV for Mg on S (2−), 2.74 eV for the Mg vacancy (−, spin 1/2), 2.87 eV for the Cd vacancy (−, spin 1/2), 3.43 eV for Cd on S (−, spin 1/2), 3.62 eV for interstitial S (−, spin 1/2), 4.38 eV for Mg on S (−, spin 1/2) and 4.73 eV for S on Mg (−, spin 1/2). Where a defect costs more at a greater charge, by these energies it never takes that charge with the Fermi level in the gap. Around the Mg vacancy (2−), its 4 nearest S (at first 2.45 Å away) move about 0.1 Å inwards.", "HSE06 often falls short in a gap this wide. DD-RSH-CAM, a hybrid whose exact exchange follows the crystal's screening in r²SCAN, puts the band edges 3.5 eV apart, by our DFT code and without spin–orbit coupling. With its edges in place of HSE06's, the same defects would give a p-type limit of 0.67 eV and an n-type limit of −0.35 eV. In our tests on four oxides and nitrides, published n-type limits lay within about 0.2 eV of DD-RSH-CAM's, and three p-type ones between the two hybrids'.", "S on Mg (4−) and S on Mg (3−) are left out, since each doesn't hold that charge here, and gives electrons to the conduction band or to distant atoms. Whether a defect holds a charge was tested only in PBEsol or r²SCAN, so a state that is left out might be held with the Fermi level between r²SCAN's band edge and HSE06's. The n-type limit lies beyond r²SCAN's own band edge, so such a state could pin the Fermi level sooner. A hole or an electron in a wide orbital that is made of a band's own states is taken to move with that band's edge from r²SCAN to HSE06. The formation energies above include that change, which is 0.14 eV for interstitial Mg (+, spin 1/2), 0.14 eV for Mg on S (3−, spin 1/2) and 0.14 eV for Cd on S (3−, spin 1/2).", "Another form of this crystal is 5 meV per atom lower, so this one may be unstable to a distortion that this supercell can't hold."]}, "run_times": {"this_property": ["Our DFT code, r²SCAN single point (6 atoms, 64 k-points): 7 s on 4 vCPUs (AMD EPYC).", "Our DFT code, HSE06 single point (6 atoms, 72 k-points): 27 s on 16 vCPUs (AMD EPYC).", "Our DFT code, r²SCAN single point with band energies (6 atoms, 135 k-points, bands at 4 k-points): 7 s on 4 vCPUs (AMD EPYC).", "Our DFT code, r²SCAN DFPT Γ-point phonons, permittivity and Born charges with their ground state (6 atoms, 120 k-points, further k-points of its own for the field's response): 30 s on 16 vCPUs (AMD EPYC).", "pydefect, finite-size charge corrections, 118 runs: 2 to 3 s each on 4 vCPUs, summing to 4.2 min.", "Our DFT code, r²SCAN DFPT permittivity and Born charges with their ground state (6 atoms, 120 k-points, further k-points of its own for the field's response): 19 s on 16 vCPUs (AMD EPYC).", "Our DFT code, RPA@r²SCAN dielectric matrix at one q-point with its ground state (6 atoms, 9 k-points, 1,315 empty bands, 150 eV screening cutoff): 40 s on 16 vCPUs (AMD EPYC).", "Our DFT code, DD-RSH-CAM single point (6 atoms, 72 k-points): 22 s on 16 vCPUs (AMD EPYC).", "Its runs, timed or not, include those on the perfect crystal, and any on an element, but not those behind its hull of competing phases."]}}